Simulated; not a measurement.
{"formula": "SrAl2Si2O8", "space_group": "C2/c", "property": "electric field gradients and quadrupole couplings", "method": {"name": "r²SCAN", "program": "dft", "known_error": "In our tests on 74 crystals, 83 quadrupole couplings of various elements lay typically 10% from the measured ones, and within 25% four times in five, though small ones can be far off."}, "notes": ["The gradients are for atoms at rest. Vzz is the tensor's principal value of largest size. A coupling is the size of eQVzz/h, for the isotope's tabulated quadrupole moment Q (Stone, IAEA, INDC(NDS)-0833, 2021). A site's number counts its element's sites in the structure's order.", "The remaining notes are on the crystal's structure and ground state.", "A real form can lie above another if it is made at high pressure or temperature. DFT can also misrank two forms, as r²SCAN puts rutile above anatase, and hcp Co above bcc.", "The gap in r²SCAN is typically 20 to 30% too narrow, by our tests."], "caution": "Some of these results are doubtful; see the notes after them.", "structure": {"cell": {"a": 13.088, "b": 13, "c": 8.405, "beta": 99.95}, "sites": [["Sr", "8f", 0.1847, 0.2473, 0.202], ["Al", "8f", 0.0799, 0.3704, 0.5231], ["Al", "8f", 0.1332, 0.0728, 0.8863], ["Si", "8f", 0.0786, 0.1371, 0.5126], ["Si", "8f", 0.1416, 0.4237, 0.8992], ["O", "8f", 0.0461, 0.1319, 0.9948], ["O", "8f", 0.0545, 0.3742, 0.9923], ["O", "8f", 0.1078, 0.25, 0.4473], ["O", "8f", 0.1196, 0.0593, 0.3876], ["O", "8f", 0.1318, 0.4532, 0.3952], ["O", "8f", 0.1386, 0.1242, 0.6969], ["O", "8f", 0.1437, 0.3754, 0.7224], ["O", "8f", 0.2498, 0.3785, 0.0042]], "relaxed_in": "r²SCAN", "starting_structure": "a calculated one from the Materials Project"}, "values": {"sites": {"Sr": {"Vzz_1e21_V_per_m2": -6.07, "asymmetry": 0.19, "isotope": "87Sr", "quadrupole_coupling_size_MHz": 44.8, "highest_NQR_line_MHz": 7.44}, "Al1": {"Vzz_1e21_V_per_m2": -0.88, "asymmetry": 0.91, "Vzz_axis": "at 18° to its shortest bond (to O)", "isotope": "27Al", "quadrupole_coupling_size_MHz": 3.13, "highest_NQR_line_MHz": 0.84}, "Al2": {"Vzz_1e21_V_per_m2": 1.59, "asymmetry": 0.76, "Vzz_axis": "at 87° to its shortest bond (to O)", "isotope": "27Al", "quadrupole_coupling_size_MHz": 5.62, "highest_NQR_line_MHz": 1.55}, "Si1": {"Vzz_1e21_V_per_m2": -1.09, "asymmetry": 0.79}, "Si2": {"Vzz_1e21_V_per_m2": 1.89, "asymmetry": 0.68}, "O1": {"Vzz_1e21_V_per_m2": 5.68, "asymmetry": 0.59, "isotope": "17O", "quadrupole_coupling_size_MHz": 3.52, "highest_NQR_line_MHz": 0.995}, "O2": {"Vzz_1e21_V_per_m2": 5.53, "asymmetry": 0.57, "isotope": "17O", "quadrupole_coupling_size_MHz": 3.42, "highest_NQR_line_MHz": 0.972}, "O3": {"Vzz_1e21_V_per_m2": 4.76, "asymmetry": 0.26, "isotope": "17O", "quadrupole_coupling_size_MHz": 2.95, "highest_NQR_line_MHz": 0.873}, "O4": {"Vzz_1e21_V_per_m2": 5.6, "asymmetry": 0.49, "isotope": "17O", "quadrupole_coupling_size_MHz": 3.47, "highest_NQR_line_MHz": 0.996}, "O5": {"Vzz_1e21_V_per_m2": 5.53, "asymmetry": 0.35, "isotope": "17O", "quadrupole_coupling_size_MHz": 3.42, "highest_NQR_line_MHz": 1.0}, "O6": {"Vzz_1e21_V_per_m2": 5.91, "asymmetry": 0.5, "isotope": "17O", "quadrupole_coupling_size_MHz": 3.66, "highest_NQR_line_MHz": 1.05}, "O7": {"Vzz_1e21_V_per_m2": 5.8, "asymmetry": 0.49, "isotope": "17O", "quadrupole_coupling_size_MHz": 3.59, "highest_NQR_line_MHz": 1.03}, "O8": {"Vzz_1e21_V_per_m2": 4.99, "asymmetry": 0.65, "isotope": "17O", "quadrupole_coupling_size_MHz": 3.09, "highest_NQR_line_MHz": 0.867}}}, "ground_state": {"method": "r²SCAN", "program": "dft", "energy_above_hull_meV_per_atom": 9, "magnetic_order": "none"}, "notes_on_the_results": {"notes": ["By Löwdin's projections, Al1's p orbital along the axis of Vzz holds 0.39 electrons, and the two across it 0.38 each on average; Al2's p orbital along the axis of Vzz holds 0.36 electrons, and the two across it 0.40 each on average. These counts move charge from anions to cations, so they compare only between sites with like neighbours, and to about 0.03 electron. In our tests an imbalance of under 0.2 electron followed the gradient poorly.", "Where the asymmetry is near 1, Vzz's sign and axis say little.", "The remaining notes are on the crystal's structure and ground state.", "The crystal lies 9 meV per atom above another structure of this formula, one from OQMD in space group P2_1/c."]}, "run_times": {"this_property": ["r²SCAN single point with electric field gradients (52 atoms, 60 k-points): 17 s on 16 vCPUs (AMD EPYC).", "r²SCAN single point (52 atoms, 60 k-points): 30 s on 16 vCPUs (AMD EPYC).", "Together these used 13 vCPU-minutes."]}}